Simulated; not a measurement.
{"formula": "I2O5", "space_group": "P2_1/c", "property": "phonon spectrum", "method": {"name": "harmonic phonons by finite displacements in r²SCAN+rVV10", "program": "The DFT code for the forces and phonopy 4.13 for the interpolation, with our own scripts for the force constants and sums", "known_error": "In our tests of r²SCAN on insulators without moments, the highest optical frequency at Γ, without any longitudinal shift, was typically 1.3% from the measured one (91 crystals) and the entropy at 298 K 1.2% (62), with nine in ten within about 6 and 4%, but one soft polar mode was 30% too low."}, "notes": ["The force constants are from frozen waves at 8 distinct wavevectors, on a superlattice that is at least 9 Å across. One further wave was calculated apart, and the interpolation doesn't use it.", "The LO–TO splitting is from Born charges and ε∞ found by perturbation theory with r²SCAN.", "The optical frequencies at Γ are without the shift of the longitudinal modes.", "The sums over the modes are given whether or not the crystal survives to each temperature, and leave out anharmonicity and thermal expansion.", "An instability between the calculated wavevectors could be missed, as could a weak one to a uniform strain.", "The Debye temperature is that of a Debye spectrum with the same mean frequency, and can lie far from the usual one, which rests on the sound waves.", "The dispersion's lines are in the reciprocal axes of the conventional cell, and run from Γ up to the wave that doubles the primitive cell. A point with * is interpolated, which is least sure for the lowest branches, and can make a real mode imaginary. At ζ = 0 the longitudinal modes have their shift for that direction. On a superlattice under 10 Å across, a low mode with * can be off by half or more, as one was in our test of HfVGe. Here the interpolation may well make the lowest modes too soft.", "A negative frequency is an imaginary one.", "Wavevectors q are in the reciprocal axes of the conventional cell.", "The values leave out spin–orbit coupling.", "The remaining notes are on the crystal's structure and ground state.", "The gap in r²SCAN+rVV10 is typically 20 to 30% too narrow, by our tests."], "caution": "Some of these results are doubtful; see the notes after them.", "values": {"has_imaginary_modes": false, "highest_frequency_cm-1": 843, "optical_frequencies_at_gamma_cm-1": [42, 49, 61, 63, 70, 78, 82, 85, 87, 89, 107, 107, 110, 116, 117, 121, 127, 129, 132, 153, 159, 161, 162, 162, 183, 183, 185, 187, 204, 205, 208, 226, 227, 227, 229, 270, 271, 284, 285, 289, 289, 305, 306, 320, 323, 332, 337, 337, 341, 342, 359, 364, 378, 383, 387, 404, 405, 418, 421, 427, 442, 503, 504, 556, 570, 640, 658, 678, 684, 684, 697, 725, 776, 791, 791, 809, 820, 826, 833, 833, 838], "highest_longitudinal_frequency_at_gamma_cm-1": 843, "frequencies_at_zone_boundary_cm-1": {"q = (1/2, 0, 0)": [32, 33, 33, 39, 51, 52, 62, 63, 68, 76, 84, 87, 100, 100, 107, 115, 116, 125, 128, 128, 145, 150, 152, 154, 157, 166, 166, 174, 181, 191, 196, 198, 202, 205, 236, 240, 243, 259, 273, 274, 281, 293, 295, 300, 309, 311, 315, 323, 335, 335, 337, 342, 344, 363, 365, 375, 383, 392, 403, 406, 418, 423, 427, 441, 535, 551, 559, 617, 631, 667, 681, 695, 702, 717, 747, 787, 792, 799, 811, 819, 833, 834, 839, 839], "q = (0, 0, 1/2)": [32, 32, 36, 36, 59, 59, 67, 67, 76, 76, 86, 86, 95, 95, 103, 103, 115, 115, 132, 132, 139, 139, 148, 148, 162, 162, 172, 172, 185, 185, 201, 201, 208, 208, 225, 225, 228, 228, 271, 271, 282, 282, 290, 290, 312, 312, 323, 323, 331, 331, 340, 340, 349, 349, 379, 379, 382, 382, 406, 406, 420, 420, 444, 444, 505, 505, 566, 566, 648, 648, 692, 692, 704, 704, 733, 733, 813, 813, 826, 826, 827, 827, 837, 837], "q = (1/2, 0, 1/2)": [36, 36, 45, 45, 55, 55, 70, 70, 77, 77, 86, 86, 96, 96, 104, 104, 112, 112, 129, 129, 141, 141, 156, 156, 160, 160, 175, 175, 187, 187, 196, 196, 206, 206, 240, 240, 248, 248, 273, 273, 281, 281, 305, 305, 306, 306, 312, 312, 332, 332, 341, 341, 346, 346, 380, 380, 386, 386, 404, 404, 422, 422, 439, 439, 540, 540, 587, 587, 635, 635, 676, 676, 700, 700, 739, 739, 814, 814, 822, 822, 828, 828, 837, 837], "q = (1/2, 1/2, 1/2)": [48, 48, 61, 61, 72, 72, 77, 77, 79, 79, 94, 94, 104, 104, 107, 107, 113, 113, 121, 121, 137, 137, 145, 145, 150, 150, 181, 181, 182, 182, 194, 194, 209, 209, 226, 226, 250, 250, 252, 252, 285, 285, 295, 295, 311, 311, 311, 311, 344, 344, 349, 349, 352, 352, 375, 375, 401, 401, 404, 404, 423, 423, 428, 428, 519, 519, 544, 544, 656, 656, 667, 667, 720, 720, 736, 736, 799, 799, 811, 811, 834, 834, 835, 835], "q = (0, 1/2, 0)": [51, 51, 61, 61, 70, 70, 76, 76, 84, 84, 89, 89, 99, 99, 113, 113, 118, 118, 124, 124, 138, 138, 146, 146, 150, 150, 172, 172, 183, 183, 190, 190, 215, 215, 223, 223, 248, 248, 249, 249, 284, 284, 294, 294, 303, 303, 329, 329, 332, 332, 351, 351, 357, 357, 376, 376, 398, 398, 402, 402, 418, 418, 429, 429, 523, 523, 542, 542, 655, 655, 672, 672, 707, 707, 761, 761, 790, 790, 814, 814, 825, 825, 840, 840], "q = (1/2, 1/2, 0)": [51, 51, 59, 59, 67, 67, 74, 74, 79, 79, 90, 90, 103, 103, 107, 107, 118, 118, 131, 131, 141, 141, 142, 142, 156, 156, 165, 165, 186, 186, 196, 196, 212, 212, 220, 220, 249, 249, 252, 252, 282, 282, 298, 298, 301, 301, 326, 326, 334, 334, 351, 351, 361, 361, 376, 376, 397, 397, 404, 404, 418, 418, 429, 429, 527, 527, 533, 533, 657, 657, 668, 668, 707, 707, 761, 761, 790, 790, 814, 814, 825, 825, 841, 841], "q = (0, 1/2, 1/2)": [54, 54, 61, 61, 72, 72, 73, 73, 83, 83, 97, 97, 106, 106, 108, 108, 115, 115, 129, 129, 137, 137, 143, 143, 148, 148, 166, 166, 186, 186, 191, 191, 218, 218, 221, 221, 247, 247, 250, 250, 285, 285, 298, 298, 311, 311, 312, 312, 342, 342, 343, 343, 360, 360, 372, 372, 400, 400, 403, 403, 422, 422, 429, 429, 523, 523, 536, 536, 661, 661, 668, 668, 725, 725, 731, 731, 803, 803, 806, 806, 834, 834, 836, 836]}, "dispersion_cm-1": {"(ζ, 0, 0)": {"ζ = 0": [0, 0, 0, 42, 49, 61, 63, 70, 82, 85, 86, 89, 97, 107, 107, 110, 117, 121, 127, 128, 129, 136, 153, 159, 161, 162, 162, 183, 185, 187, 198, 204, 205, 207, 226, 227, 227, 262, 271, 282, 284, 289, 289, 300, 305, 306, 320, 330, 333, 337, 341, 342, 343, 364, 365, 378, 383, 387, 405, 405, 418, 421, 427, 442, 503, 556, 570, 640, 641, 658, 678, 684, 697, 725, 747, 788, 791, 799, 809, 820, 833, 833, 838, 840], "ζ = 1/4*": [14, 20, 27, 40, 47, 59, 65, 72, 75, 75, 87, 88, 93, 103, 109, 112, 120, 120, 128, 133, 137, 138, 152, 155, 158, 164, 171, 177, 183, 190, 194, 202, 204, 207, 229, 232, 238, 262, 273, 275, 281, 291, 292, 304, 308, 308, 316, 327, 334, 337, 338, 342, 344, 364, 365, 377, 383, 389, 404, 405, 418, 422, 427, 442, 515, 558, 565, 627, 635, 663, 680, 692, 696, 722, 747, 788, 792, 799, 810, 819, 833, 834, 838, 840], "ζ = 1/2": [32, 33, 33, 39, 51, 52, 62, 63, 68, 76, 84, 87, 100, 100, 107, 115, 116, 125, 128, 128, 145, 150, 152, 154, 157, 166, 166, 174, 181, 191, 196, 198, 202, 205, 236, 240, 243, 259, 273, 274, 281, 293, 295, 300, 309, 311, 315, 323, 335, 335, 337, 342, 344, 363, 365, 375, 383, 392, 403, 406, 418, 423, 427, 441, 535, 551, 559, 617, 631, 667, 681, 695, 702, 717, 747, 787, 792, 799, 811, 819, 833, 834, 839, 839]}, "(0, ζ, 0)": {"ζ = 0": [0, 0, 0, 42, 49, 61, 66, 70, 78, 82, 85, 87, 89, 107, 107, 116, 117, 118, 121, 128, 132, 137, 153, 161, 162, 162, 164, 183, 185, 185, 187, 204, 207, 226, 227, 227, 229, 263, 270, 271, 284, 285, 289, 305, 305, 310, 320, 323, 335, 337, 337, 342, 358, 359, 364, 380, 383, 387, 404, 405, 418, 423, 427, 442, 503, 504, 556, 615, 658, 667, 678, 684, 697, 725, 751, 776, 791, 791, 810, 820, 826, 833, 838, 843], "ζ = 1/4*": [-2, 25, 37, 43, 60, 62, 65, 74, 83, 87, 87, 93, 98, 98, 106, 109, 120, 122, 126, 127, 140, 140, 143, 144, 155, 164, 173, 176, 179, 194, 198, 200, 214, 216, 218, 223, 235, 254, 262, 270, 279, 285, 290, 296, 306, 314, 322, 324, 326, 335, 345, 347, 356, 360, 371, 380, 387, 391, 402, 405, 416, 424, 426, 440, 506, 517, 547, 590, 639, 664, 683, 683, 696, 713, 754, 772, 788, 794, 809, 817, 824, 836, 839, 841], "ζ = 1/2": [51, 51, 61, 61, 70, 70, 76, 76, 84, 84, 89, 89, 99, 99, 113, 113, 118, 118, 124, 124, 138, 138, 146, 146, 150, 150, 172, 172, 183, 183, 190, 190, 215, 215, 223, 223, 248, 248, 249, 249, 284, 284, 294, 294, 303, 303, 329, 329, 332, 332, 351, 351, 357, 357, 376, 376, 398, 398, 402, 402, 418, 418, 429, 429, 523, 523, 542, 542, 655, 655, 672, 672, 707, 707, 761, 761, 790, 790, 814, 814, 825, 825, 840, 840]}, "(0, 0, ζ)": {"ζ = 0": [0, 0, 0, 42, 49, 61, 63, 70, 82, 82, 85, 89, 93, 107, 107, 110, 117, 121, 123, 127, 129, 136, 153, 159, 161, 162, 164, 183, 185, 187, 189, 204, 205, 207, 226, 227, 227, 230, 271, 271, 284, 285, 289, 289, 305, 306, 320, 325, 333, 337, 339, 341, 342, 364, 367, 378, 383, 387, 405, 405, 418, 421, 442, 446, 503, 509, 556, 570, 640, 658, 678, 684, 697, 725, 727, 777, 791, 809, 820, 826, 833, 833, 838, 838], "ζ = 1/4*": [20, 21, 30, 41, 53, 59, 65, 68, 77, 79, 84, 93, 94, 97, 107, 107, 111, 115, 130, 131, 134, 137, 150, 156, 160, 165, 165, 180, 185, 185, 196, 203, 207, 208, 224, 226, 229, 229, 271, 271, 282, 283, 289, 290, 309, 309, 322, 324, 332, 333, 340, 341, 343, 357, 375, 379, 382, 385, 405, 405, 418, 421, 443, 445, 501, 508, 558, 572, 641, 656, 683, 687, 696, 724, 727, 753, 805, 811, 821, 826, 831, 833, 835, 838], "ζ = 1/2": [32, 32, 36, 36, 59, 59, 67, 67, 76, 76, 86, 86, 95, 95, 103, 103, 115, 115, 132, 132, 139, 139, 148, 148, 162, 162, 172, 172, 185, 185, 201, 201, 208, 208, 225, 225, 228, 228, 271, 271, 282, 282, 290, 290, 312, 312, 323, 323, 331, 331, 340, 340, 349, 349, 379, 379, 382, 382, 406, 406, 420, 420, 444, 444, 505, 505, 566, 566, 648, 648, 692, 692, 704, 704, 733, 733, 813, 813, 826, 826, 827, 827, 837, 837]}}, "density_of_states": {"bin_width_cm-1": 50, "percent_of_modes": [4, 12, 13, 9, 8, 7, 10, 7, 7, 0, 3, 2, 1, 4, 3, 2, 8]}, "mean_frequency_cm-1": 338, "mean_frequency_by_element_cm-1": {"I": 191, "O": 397}, "debye_temperature_of_the_mean_frequency_K": 649, "widest_gap_cm-1": 53, "branch_groups": [{"branches": 60, "range_cm-1": [0, 407], "kinetic_energy_percent": {"O": 64, "I": 36}}, {"branches": 4, "range_cm-1": [415, 448], "kinetic_energy_percent": {"O": 88, "I": 12}}, {"branches": 20, "range_cm-1": [501, 843], "kinetic_energy_percent": {"O": 91}}], "zero_point_energy_meV_per_atom": 62.9, "vibrational_free_energy_meV_per_atom": {"50 K": 62, "100 K": 60, "200 K": 47, "298 K": 26, "600 K": -73, "1000 K": -261}, "vibrational_entropy_J_per_K_mol_atoms": {"50 K": 2.8, "100 K": 7.7, "200 K": 16.6, "298 K": 23.7, "600 K": 38.7, "1000 K": 50.9}, "isochoric_heat_capacity_J_per_K_mol_atoms": {"50 K": 4.6, "100 K": 9.7, "200 K": 16.0, "298 K": 19.4, "600 K": 23.1, "1000 K": 24.2}, "isochoric_specific_heat_at_298_K_J_per_g_K": 0.407, "mean_on_site_force_constant_N_per_m": {"I": 524, "O": 201}, "rms_displacement_along_one_axis_at_298_K_Å": null, "rms_displacement_along_one_axis_at_0_K_Å": null, "rms_displacement_by_axis_at_298_K_Å": null}, "measured": ["Measured: highest zone-centre phonon 834 cm⁻¹ (Raman spectroscopy)."], "structure": {"cell": {"a": 10.945, "b": 4.981, "c": 8.06, "beta": 107.6}, "sites": [["I", "4e", 0.1256, 0.1229, 0.2126], ["I", "4e", 0.3744, 0.6718, 0.154], ["O", "4e", 0.0161, 0.6621, 0.6506], ["O", "4e", 0.195, 0.0347, 0.437], ["O", "4e", 0.2517, 0.5252, 0.6201], ["O", "4e", 0.3098, 0.0093, 0.7984], ["O", "4e", 0.4932, 0.6513, 0.8382]], "relaxed_in": "r²SCAN+rVV10", "starting_structure": "a calculated one from the Materials Project"}, "ground_state": {"method": "r²SCAN+rVV10", "program": "dft", "energy_above_hull_meV_per_atom": 0, "magnetic_order": "none"}, "notes_on_the_results": {"notes": ["No mode is imaginary at the wavevectors that were calculated. Between them the interpolation dips to 17i cm⁻¹ in a few modes, which is probably its own error. Calculated directly at q = (0, 1/5, 0), where it gave 15i, the lowest mode is 27 cm⁻¹. At its other dips, calculated directly, the lowest mode is 33 cm⁻¹ at q = (2/5, 1/5, 1/5).", "The zone's boundary is listed only where a wave doubles the cell. The softest mode there has 77% of its kinetic energy on I and 23% on O, and moves the atoms mostly along c.", "The displacements are unsettled and may be far off, and the sums at 50 to 200 K are less sure than the rest, since they rest on the longest waves, which the interpolation makes too soft."]}, "run_times": {"this_property": ["r²SCAN+rVV10 single point, 255 runs: from 10 s (28 atoms, 50 k-points) to 1.8 min (140 atoms, 10 k-points) on 16 vCPUs, summing to 3.2 h.", "r²SCAN DFPT permittivity and Born charges with their ground state (28 atoms, 24 k-points, further k-points of its own for the field's response): 32 s on 16 vCPUs (AMD EPYC).", "phonopy, phonon spectrum and thermal properties from given force constants (28 atoms): 22 s on 4 vCPUs (Intel Xeon).", "phonopy, phonon density of states from given force constants (28 atoms): 9 s on 4 vCPUs (Intel Xeon).", "phonopy, phonon dispersion from given force constants (28 atoms): 2 s on 4 vCPUs (Intel Xeon).", "Together these used 51 vCPU-hours."]}}